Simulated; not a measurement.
{"formula": "NaCaMgCrSi4O12", "space_group": "C2", "property": "electric field gradients and quadrupole couplings", "method": {"name": "r²SCAN+U (U = 1 eV on Cr)", "program": "dft", "known_error": "In our tests on 74 crystals, none a known magnet or with a U, 83 quadrupole couplings lay typically 10% from the measured ones, but small ones can be far off, and in four salts with nearly degenerate d orbitals Fe's Mössbauer splittings were mostly 1.6 to 3 times too large."}, "notes": ["The gradients are for atoms at rest. Vzz is the tensor's principal value of largest size. A coupling is the size of eQVzz/h, for the isotope's tabulated quadrupole moment Q (Stone, IAEA, INDC(NDS)-0833, 2021). A site's number counts its element's sites in the structure's order.", "The gradients are those of the magnetic state, whose order, uneven filling of the orbitals or slight distortion can give a site a gradient or an asymmetry that the structure's symmetry forbids. Where it makes a site's atoms differ, the largest is given. An NQR line leaves out the hyperfine field of that order, which would split it.", "The remaining notes are on the crystal's structure and ground state.", "In our tests on oxides, the gap in r²SCAN with a U missed measured ones by 0.5 eV on average, and was about as often too wide as too narrow.", "r²SCAN+U can choose the wrong magnetic order, or give one to a crystal that really has none."], "caution": "The crystal's structure or ground state is in some doubt; see the notes after the results.", "values": {"sites": {"Na": {"Vzz_1e21_V_per_m2": 1.14, "asymmetry": 0.38, "Vzz_axis": "at 54° to its shortest bond (to O)", "isotope": "23Na", "quadrupole_coupling_size_MHz": 2.85, "highest_NQR_line_MHz": 1.46}, "Ca": {"Vzz_1e21_V_per_m2": 4.71, "asymmetry": 0.52, "isotope": "43Ca", "quadrupole_coupling_size_MHz": 4.65, "highest_NQR_line_MHz": 0.968}, "Mg": {"Vzz_1e21_V_per_m2": 0.63, "asymmetry": 0.2, "isotope": "25Mg", "quadrupole_coupling_size_MHz": 3.04, "highest_NQR_line_MHz": 0.905}, "Cr": {"Vzz_1e21_V_per_m2": -2.06, "asymmetry": 0.14, "isotope": "53Cr", "quadrupole_coupling_size_MHz": 7.48, "highest_NQR_line_MHz": 3.75}, "Si1": {"Vzz_1e21_V_per_m2": -3.58, "asymmetry": 0.26}, "Si2": {"Vzz_1e21_V_per_m2": -4.49, "asymmetry": 0.38}, "O1": {"Vzz_1e21_V_per_m2": 5.93, "asymmetry": 0.62, "isotope": "17O", "quadrupole_coupling_size_MHz": 3.67, "highest_NQR_line_MHz": 1.03}, "O2": {"Vzz_1e21_V_per_m2": 5.68, "asymmetry": 0.58, "isotope": "17O", "quadrupole_coupling_size_MHz": 3.51, "highest_NQR_line_MHz": 0.996}, "O3": {"Vzz_1e21_V_per_m2": 4.88, "asymmetry": 0.08, "isotope": "17O", "quadrupole_coupling_size_MHz": 3.02, "highest_NQR_line_MHz": 0.905}, "O4": {"Vzz_1e21_V_per_m2": 7.39, "asymmetry": 0.16, "isotope": "17O", "quadrupole_coupling_size_MHz": 4.57, "highest_NQR_line_MHz": 1.36}, "O5": {"Vzz_1e21_V_per_m2": 8.12, "asymmetry": 0.33, "isotope": "17O", "quadrupole_coupling_size_MHz": 5.02, "highest_NQR_line_MHz": 1.48}, "O6": {"Vzz_1e21_V_per_m2": 8.44, "asymmetry": 0.14, "isotope": "17O", "quadrupole_coupling_size_MHz": 5.22, "highest_NQR_line_MHz": 1.56}}}, "structure": {"cell": {"a": 9.661, "b": 8.807, "c": 5.269, "beta": 106.7}, "sites": [["Na", "2a", 0, 0.0006, 0], ["Ca", "2b", 0, 0.6016, 0.5], ["Mg", "2a", 0, 0.3891, 0], ["Cr", "2b", 0, 0.2054, 0.5], ["Si", "4c", 0.2093, 0.8916, 0.5144], ["Si", "4c", 0.2117, 0.7065, 0.022], ["O", "4c", 0.1142, 0.2158, 0.8787], ["O", "4c", 0.1155, 0.3814, 0.4013], ["O", "4c", 0.1383, 0.5462, 0.9343], ["O", "4c", 0.1395, 0.0556, 0.4402], ["O", "4c", 0.1446, 0.7822, 0.2498], ["O", "4c", 0.1513, 0.8115, 0.7475]], "relaxed_in": "r²SCAN+U (U = 1 eV on Cr)", "starting_structure": "a calculated one from the Materials Project"}, "ground_state": {"method": "r²SCAN+U", "program": "dft", "energy_above_hull_meV_per_atom": 0, "magnetic_order": "ferromagnetic", "kind_of_order_is_decided_in_this_method": false}, "notes_on_the_results": {"notes": ["The remaining notes are on the crystal's structure and ground state.", "The magnetic order is undecided, since the lowest states are too close to rank with confidence.", "The gap depends on the order: in r²SCAN+U and on the same k-points, another state, with opposed spins and no net moment, has a gap that is 0.06 eV wider."]}, "run_times": {"this_property": ["r²SCAN+U single point with electric field gradients (20 atoms, 196 k-points, spin-polarised): 53 s on 16 vCPUs (Intel Xeon)."]}}